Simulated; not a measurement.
{"formula": "FeNi4Zn5", "space_group": "P4/mmm", "property": "electric field gradients and quadrupole couplings", "method": {"name": "r²SCAN", "program": "our DFT code", "known_error": "In our tests on 74 crystals, none a known magnet or with a U, 83 quadrupole couplings lay typically 10% from the measured ones, but small ones can be far off, and in four salts with nearly degenerate d orbitals Fe's Mössbauer splittings were mostly 1.6 to 3 times too large."}, "notes": ["The gradients are for atoms at rest. Vzz is the tensor's principal value of largest size. A coupling is the size of eQVzz/h, for the isotope's tabulated quadrupole moment Q (Stone, IAEA, INDC(NDS)-0833, 2021). A site's number counts its element's sites in the structure's order.", "The gradients are those of the magnetic state, whose order, uneven filling of the orbitals or slight distortion can give a site a gradient or an asymmetry that the structure's symmetry forbids. Where it makes a site's atoms differ, the largest is given. An NQR line leaves out the hyperfine field of that order, which would split it.", "The remaining notes are on the crystal's structure and ground state.", "r²SCAN puts the magnetic metals Cr, Fe and Co too low in energy beside many of their compounds, so one that has been made can seem unstable, most of all where that element is among its competing phases.", "r²SCAN can give a metal moments that are too large, or that the real one lacks, and can choose the wrong order."], "caution": "Some of these results are doubtful; see the notes after them.", "structure": {"cell": {"a": 2.661, "c": 16.643}, "sites": [["Fe", "1a", 0, 0, 0], ["Ni", "2g", 0, 0, 0.2074], ["Ni", "2g", 0, 0, 0.4026], ["Zn", "1d", 0.5, 0.5, 0.5], ["Zn", "2h", 0.5, 0.5, 0.1097], ["Zn", "2h", 0.5, 0.5, 0.305]], "relaxed_in": "r²SCAN", "starting_structure": "a calculated one from the Alexandria database"}, "values": {"sites": {"Fe": {"Vzz_1e21_V_per_m2": 5.83, "asymmetry": 0.0}, "Ni1": {"Vzz_1e21_V_per_m2": 2.35, "asymmetry": 0.0, "isotope": "61Ni", "quadrupole_coupling_size_MHz": 9.22, "highest_NQR_line_MHz": 4.61}, "Ni2": {"Vzz_1e21_V_per_m2": 2.47, "asymmetry": 0.0, "isotope": "61Ni", "quadrupole_coupling_size_MHz": 9.68, "highest_NQR_line_MHz": 4.84}, "Zn1": {"Vzz_1e21_V_per_m2": -1.46, "asymmetry": 0.0, "Vzz_axis": "along c", "isotope": "67Zn", "quadrupole_coupling_size_MHz": 4.31, "highest_NQR_line_MHz": 1.29}, "Zn2": {"Vzz_1e21_V_per_m2": -2.13, "asymmetry": 0.0, "Vzz_axis": "along c", "isotope": "67Zn", "quadrupole_coupling_size_MHz": 6.27, "highest_NQR_line_MHz": 1.88}, "Zn3": {"Vzz_1e21_V_per_m2": -1.35, "asymmetry": 0.0, "Vzz_axis": "along c", "isotope": "67Zn", "quadrupole_coupling_size_MHz": 3.98, "highest_NQR_line_MHz": 1.2}}}, "ground_state": {"method": "r²SCAN", "program": "our DFT code", "energy_above_hull_meV_per_atom": 26, "magnetic_order": "antiferromagnetic", "kind_of_order_is_decided_in_this_method": false}, "notes_on_the_results": {"notes": ["The gradient at Ni1 and Ni2 is less sure than the known error says. In our repeats of gradients over 0.3 × 10²¹ V/m² that passed our other checks, our DFT code's and VASP's sizes differed by over a quarter at 17 of 48 sites of Ni and 12 of 44 of Ir, against 4% of all others.", "At Fe, Ni1 and Ni2, a coarser mesh of k-points may change the gradient by up to a quarter, or by 0.04 × 10²¹ V/m² where it is small.", "The remaining notes are on the crystal's structure and ground state.", "The magnetic order is undecided, since the lowest states are too close to rank with confidence."]}, "run_times": {"this_property": ["Our DFT code, r²SCAN single point with electric field gradients, 2 runs (20 atoms, spin-polarised): 84 s (338 k-points) and 2.3 min (784 k-points) on 16 vCPUs (AMD EPYC)."]}}